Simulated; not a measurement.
{"formula": "K2SnI2Br2", "space_group": "C2/m", "property": "relaxed structure and formation energy", "method": {"name": "r²SCAN+rVV10", "program": "our DFT code"}, "notes": ["A learned potential took the relaxation's first steps, and DFT finished it. No distortion of lower symmetry was looked for, except any that an order of spins or orbitals brings, so the crystal may be unstable against one.", "The values with spin–orbit coupling rest on a further run, with no atom moved. All the others leave it out. In our tests on six compounds, our DFT code and VASP differed by 0.01 eV per atom on average in the coupling's effect on the formation energy.", "The hull is built from a list of measured and predicted phases of these elements, in the same method. Most of those were relaxed by a learned potential and then loosely by DFT, which in a few left the potential's cell as it was.", "The formation energy is relative to bcc K, grey Sn, solid I₂ and solid Br₂.", "Our list of phases has no other structure of this formula, so none was compared.", "The gap of a halide in r²SCAN+rVV10 is typically 25 to 35% too narrow, by our tests."], "values": {"formation_energy_eV_per_atom": -1.306, "energy_above_hull_meV_per_atom": 49, "cohesive_energy_eV_per_atom": 2.9, "band_gap_eV": 2.4, "gap_is_direct": false, "least_direct_gap_eV": 2.55, "density_g_per_cm3": 3.68, "volume_Å3_per_atom": 39.34, "magnetic_order": "none", "formation_energy_with_spin_orbit_eV_per_atom": -1.295, "band_gap_with_spin_orbit_eV": 2.31, "least_direct_gap_with_spin_orbit_eV": 2.44, "dimensions_of_bonding": 3, "is_polar": false, "nearest_neighbours_Å": {"Sn–Br": 2.91, "K–Br": 3.17, "Sn–I": 3.21}, "neighbours": {"K": "3 Br (2 at 3.17 and 1 at 3.29 Å) and 4 I (2 at 3.70 and 2 at 3.80 Å)", "Sn": "2 Br at 2.91 Å (180° apart) and 4 I at 3.21 Å [SnBr₂I₄ octahedron]", "I": "2 Sn at 3.21 Å (90° apart) and 4 K (2 at 3.70 and 2 at 3.80 Å)", "Br": "1 Sn at 2.91 Å and 3 K (2 at 3.17 and 1 at 3.29 Å)"}, "lowest_mixture_of_other_formulas": [{"formula": "KBr", "space_group": "Fm-3m", "share_of_atoms": 0.571, "formation_energy_eV_per_atom": -1.979, "structure_is_from": "the Materials Project"}, {"formula": "SnI2", "space_group": "P3m1", "share_of_atoms": 0.429, "formation_energy_eV_per_atom": -0.523, "structure_is_by_analogy": true}], "energy_above_that_mixture_meV_per_atom": 49}, "structure": {"cell": {"a": 16.431, "b": 4.527, "c": 8.382, "beta": 117.94}, "sites": [["K", "4i", 0.1519, 0, 0.5971], ["Sn", "2a", 0, 0, 0], ["I", "4i", 0.4723, 0, 0.2417], ["Br", "4i", 0.1957, 0, 0.2524]], "relaxed_in": "r²SCAN+rVV10", "before_relaxation": {"source": "a calculated one from the Alexandria database", "space_group": "C2/m", "cell": {"a": 16.818, "b": 4.636, "c": 8.487, "beta": 117.22}, "sites": [["K", "4i", 0.158, 0, 0.6066], ["Sn", "2a", 0, 0, 0], ["I", "4i", 0.4735, 0, 0.2408], ["Br", "4i", 0.1925, 0, 0.2496]]}}, "notes_on_the_results": {"notes": ["Through its 4 I and 2 Br, Sn shares edges with 2 Sn. That count leaves out K.", "No moments survive from a start with parallel spins.", "The band gap is indirect, from a point near k = (0.94, 0.13, −0.5) to the zone-boundary point k = (0, 0, 0.5). The least direct gap lies at the zone-boundary point k = (1, 0, −0.5). Here k is in the reciprocal axes of the conventional cell."], "on_the_method": {"known_error": "On compounds with a large volume per atom in our tests, it missed measured formation enthalpies by 0.06 eV per atom and volumes by 1.7% on average. Its competing phases and elements may have used any of our builds. Put on one zero, their energies agreed within 0.13 meV per atom in nine of ten, but about one magnetic run in fifty ended in another state."}}, "run_times": {"relaxation_and_ground_state": ["The learned potential PET-MAD, first guess at the structure, which DFT may not use (7 atoms): 9 s on 4 vCPUs (AMD EPYC).", "Our DFT code, r²SCAN+rVV10 single point, 2 runs (7 atoms): 7 s (24 k-points) and 18 s (36 k-points, spin-polarised) on 4 vCPUs (Intel Xeon).", "Our DFT code, r²SCAN+rVV10 relaxation (7 atoms, 36 k-points, 6 steps): 20 s on 4 vCPUs (Intel Xeon).", "Our DFT code, r²SCAN+rVV10 relaxation (7 atoms, 144 k-points, 2 steps): 10 s on 16 vCPUs (Intel Xeon).", "Our DFT code, r²SCAN+rVV10 single point with band energies (7 atoms, 45 k-points, bands at 87 k-points): 9 s on 16 vCPUs (Intel Xeon).", "Our DFT code, r²SCAN+rVV10 single point with band energies, 2 runs (7 atoms, 45 k-points): 17 s (bands at 41 k-points) and 20 s (bands at 61 k-points) on 4 vCPUs (Intel Xeon).", "Our DFT code, r²SCAN+rVV10+SOC single point with band energies (7 atoms, 24 k-points, bands at 12 k-points): 10 s on 16 vCPUs (Intel Xeon).", "Together these used 14 vCPU-minutes."]}}